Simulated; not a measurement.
{"formula": "TlCrP2O7", "space_group": "P2_1/c", "property": "band gap", "method": {"name": "HSE06, without phonons or spin–orbit coupling, but for the values that name the coupling", "program": "dft", "known_error": "In our tests on 44 magnetic insulators of 3d metals, HSE06 missed the measured gap, mostly an edge of absorption, by 0.7 eV on average, and was usually too wide."}, "notes": ["HSE06's band edges were sought on its k-mesh, at points where the ground state's bands lie at or near their edges, and where its own levels pointed to a narrower gap. So a place that symmetry doesn't fix is usually taken from those bands, and is only rough.", "Excitations within a partly filled d shell can absorb light far below this gap.", "That is with the moments along c, and is only an estimate, since a magnet's band edges may be other states in the two methods.", "Coordinates of k are in the reciprocal axes of the conventional cell.", "The remaining notes are on the crystal's structure and ground state.", "r²SCAN+U can choose the wrong magnetic order, or give one to a crystal that really has none."], "structure": {"cell": {"a": 7.481, "b": 9.924, "c": 8.235, "beta": 106.01}, "sites": [["Tl", "4e", 0.181, 0.1857, 0.05], ["Cr", "4e", 0.2377, 0.6006, 0.2613], ["P", "4e", 0.1317, 0.5958, 0.8331], ["P", "4e", 0.4344, 0.633, 0.6891], ["O", "4e", 0.0078, 0.5022, 0.2758], ["O", "4e", 0.0868, 0.7368, 0.7575], ["O", "4e", 0.1446, 0.5895, 0.017], ["O", "4e", 0.3168, 0.6044, 0.5116], ["O", "4e", 0.3314, 0.5546, 0.811], ["O", "4e", 0.371, 0.0745, 0.7672], ["O", "4e", 0.4446, 0.7185, 0.2401]], "relaxed_in": "r²SCAN+U (U = 1 eV on Cr)", "starting_structure": "a measured one from the Crystallography Open Database"}, "values": {"band_gap_eV": 4.86, "gap_type": "indirect", "valence_top_at": "zone-boundary point k = (0.5, 0, 0)", "conduction_bottom_at": "zone-boundary point k = (0, 0, 0.5)", "least_direct_gap_eV": 4.91, "least_direct_gap_at": "near k = (0.21, 0, 0.36)", "band_gap_with_spin_orbit_eV": 4.85, "sizes_of_the_largest_moments_within_atomic_spheres_μB": {"Cr": 2.43}}, "ground_state": {"method": "r²SCAN+U", "program": "dft", "energy_above_hull_meV_per_atom": 0, "band_gap_eV": 3.43, "band_gap_with_spin_orbit_eV": 3.42, "magnetic_order": "antiferromagnetic"}, "notes_on_the_results": {"notes": ["The gap with spin–orbit coupling is HSE06's, less the 0.01 eV that the coupling takes from the gap in r²SCAN+U on this structure."]}, "run_times": {"this_property": ["HSE06 single point with band energies (44 atoms, 12 k-points, bands at 8 k-points, spin-polarised): 84 s on 32 vCPUs (AMD EPYC)."]}}